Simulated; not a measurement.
{"formula": "Mg3Pd2Ga7", "space_group": "R-3m", "property": "plasma frequency and Fermi velocity", "method": {"name": "r²SCAN", "program": "The DFT code and BoltzTraP2 26.3.1", "known_error": "In our tests on 28 metals, its plasma frequencies missed the measured ones by 13% in the median and were mostly too high, most of all in the magnets Fe and FeSn, at 1.7 and 2.6 times the measured."}, "notes": ["BoltzTraP2 interpolated the bands from 2128 irreducible k-points. The sums over the Fermi surface are at 300 K, without spin–orbit coupling. The plasma frequency is Drude's, unscreened. All electrons are taken to have one mean free path λ, which isn't calculated. Correlations that make electrons heavier are left out."], "caution": "The crystal's structure or ground state is in some doubt; see the notes after the results.", "values": {"plasma_frequency_eV": 5.82, "rms_fermi_velocity_1e5_m_per_s": 8.09, "resistivity_times_mean_free_path_1e-16_ohm_m2": 12.6, "lowest_plasma_frequency_eV": 4.45, "highest_plasma_frequency_eV": 6.39, "resistivity_times_mean_free_path_along_best_axis_1e-16_ohm_m2": 10.8, "resistivity_times_mean_free_path_along_worst_axis_1e-16_ohm_m2": 18.5}, "structure": {"cell": {"a": 5.337, "c": 25.356}, "sites": [["Mg", "3a", 0, 0, 0], ["Mg", "6c", 0, 0, 0.1444], ["Pd", "6c", 0, 0, 0.336], ["Ga", "3b", 0, 0, 0.5], ["Ga", "18h", 0.1626, 0.8374, 0.2505]], "relaxed_in": "r²SCAN", "starting_structure": "a calculated one from the Alexandria database"}, "ground_state": {"method": "r²SCAN", "program": "dft", "energy_above_hull_meV_per_atom": 108, "magnetic_order": "none"}, "notes_on_the_results": {"notes": ["The plasma frequency is 6.39 eV in the ab plane and 4.45 along c, with a root mean square of 5.82. On their own k-mesh, these sums have 0.34 states per eV and atom at the Fermi level.", "The resistivity times λ is 10.8 × 10⁻¹⁶ Ω m² in the ab plane and 18.5 along c, with a harmonic mean of 12.6.", "The remaining notes are on the crystal's structure and ground state.", "Another structure of this formula, one built by analogy with a form of Mg₃Co₂Ga₇, in space group C2/c, lies 108 meV per atom below the crystal."]}, "run_times": {"this_property": ["r²SCAN single point with band energies (12 atoms, 256 k-points, bands at 48 k-points): 43 s on 4 vCPUs (Intel Xeon).", "r²SCAN single point with band energies, 9 runs (12 atoms, 256 k-points): from 11 s (bands at 132 k-points) to 38 s (bands at 826 k-points) on 16 vCPUs (Intel Xeon), summing to 3.9 min.", "BoltzTraP2, band interpolation and Boltzmann transport, 5 runs (12 atoms): from 13 s (7 bands, 48 irreducible k-points) to 45 s (7 bands, 2,128 irreducible k-points) on 4 vCPUs (AMD EPYC), summing to 1.9 min.", "Together these used 73 vCPU-minutes."]}}